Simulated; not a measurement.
{"formula": "La3CuN", "space_group": "Pnma", "property": "optical response and colour of a metal", "method": {"name": "r²SCAN", "program": "dft", "known_error": "In our tests on 21 metals, its reflectance near 633 nm missed the measured one by 4 percentage points in the median, but by 19 to 28 in copper, TiN and AuAl₂, and in an earlier test by 38 in VN."}, "notes": ["The spectrum is that of independent particles, without local fields or spin–orbit coupling. The free electrons' damping isn't calculated, but taken as 0.1 eV. The transitions between bands are smeared by 0.1 eV, and their lifetimes, which would smooth peaks and dips, are left out.", "A reflectance is a flat surface's at normal incidence, and the colour is that of its mirror reflection in daylight. They and ε are means over polarisations. The film is free-standing and has that mean ε, and the sunlight is AM1.5G. The sphere is far smaller than the wavelength, and a value for a range is a mean over photon energy. The dip is the lowest clear local minimum from 390 to 750 nm, and its place is only rough.", "r²SCAN puts the filled d bands of Cu too high, so any transitions from them begin too low, in a true metal by some tenths of an eV. r²SCAN misplaces the f levels of La, so the transitions from or to them are unreliable.", "The lowest plasmon is taken as the first energy at which ε₁ rises through zero with an ε₂ under 2, or under 5 if that zero is sharp. The strongest peak of energy loss can lie far higher. Over 8 eV ε₁ often grazes zero, so the plasmon can be many eV wide, and another zero could have counted. Its energy hasn't been tested against measurement."], "structure": {"cell": {"a": 7.176, "b": 10.072, "c": 6.857}, "sites": [["La", "4c", 0.0306, 0.25, 0.1095], ["La", "8d", 0.2098, 0.054, 0.7015], ["Cu", "4c", 0.4399, 0.25, 0.9692], ["N", "4a", 0, 0, 0]], "relaxed_in": "r²SCAN", "starting_structure": "a guess, made by putting other elements into another crystal's structure, and relaxing or resizing it with learned potentials"}, "values": {"unscreened_plasma_energy_of_free_electrons_eV": 2.36, "least_unscreened_plasma_energy_over_polarisations_eV": 2.02, "polarisation_of_plasmon_and_onset": "along a", "lowest_plasmon_eV": 11.37, "interband_onset_eV": null, "reflectance_percent": {"450 nm": 40, "550 nm": 53, "633 nm": 58, "650 nm": 59}, "permittivity_at_633_nm": {"ε1": -6.2, "ε2": 15}, "dip_in_reflectance": {"wavelength_nm": 400, "reflectance_percent": 30}, "interband_ε2": {"0.5 eV": 56, "0.75 eV": 40, "1 eV": 34, "1.25 eV": 27, "1.5 eV": 21, "2 eV": 14, "3 eV": 5.9, "5 eV": 6.0}, "plasmonic_quality_−ε1/ε2_at_633_nm": 0.42, "colour_CIELAB": {"L*": 78, "a*": -1, "b*": 14, "C*": 14}, "sunlight_absorbed_by_an_opaque_piece_percent": 44, "daylight_through_a_10_nm_film_percent": 37, "width_of_hyperbolic_range_eV": 0.0, "absorption_of_a_small_sphere_in_water_um2_per_um3": {"400 to 700 nm": 28, "700 to 1350 nm": 5.9}, "mean_interband_ε2_from_800_to_2500_nm": 34}, "ground_state": {"method": "r²SCAN", "program": "dft", "energy_above_hull_meV_per_atom": 0, "magnetic_order": "none"}, "notes_on_the_results": {"notes": ["The free electrons' plasma energy is 2.36 eV (2.8 along a, 2.0 along b and 2.2 along c). The plasmon is given for light polarised along a, where the crystal conducts best. That polarisation's ε₁ first rises through zero at 2.94 eV, but with an ε₂ of 5.9 that is too damped to count as a plasmon. The lowest zero that is sharp, or has little loss, is the plasmon at 11.37 eV.", "Up to 8 eV, the mean ε₂ of the transitions between bands has a local peak of 8.3 at 3.9 eV. For light polarised along a, the ε₂ of the transitions between bands is already over 1 at 0.3 eV, the lowest energy that is looked at, so no onset is given. A clear window, in which it stays under 1 just above the plasmon, is looked for only where the plasmon lies under 5 eV.", "At 633 nm, by axis, ε is −8.6 + 15i along a, −3.4 + 13i along b and −6.6 + 15i along c. Depending on the polarisation, it reflects 63% along a, 53% along b and 59% along c, a contrast of 10 points.", "Between 0.5 and 5 eV, a small sphere of it in water absorbs with its most prominent peak at 2.76 eV, where its cross-section for each volume is 43 μm² per μm³ and ε is −2.2 + 6.1i for the polarisation that absorbs most. By 5 eV that cross-section has risen further, to 76. The sphere's plasmon needs ε₁ near −3.5 and a small ε₂.", "From 0.58 eV to 1.13 eV, ε₁ is negative for one polarisation and positive for another, and that is the widest of several such stretches. But to count as hyperbolic it has to be larger in size than ε₂ in both, and no such range is 0.05 eV wide. Within that stretch it comes nearest at 0.76 eV, where ε is −6.7 + 42i along a, 0.38 + 43i along b and 5.6 + 38i along c."]}, "run_times": {"this_property": ["r²SCAN single point with independent-particle optics (20 atoms, 144 k-points, 72-point k-mesh for the optics, 397 bands, k·p interpolation between the k-points): 4.4 min on 16 vCPUs (Intel Xeon)."]}}